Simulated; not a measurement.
{"formula": "Cr2TiS4", "space_group": "Cm", "property": "magnetic ground state among collinear orders", "method": {"name": "r²SCAN", "program": "dft", "known_error": "On insulators without a U in our tests, it told rightly whether a magnet has a net moment or is an antiferromagnet in 124 of 135, missed measured ordered moments by 0.4 μB on average, and gave an order to 9 of 22 that really have none. Its competing phases and elements may have used any of our builds. Put on one zero, their energies agreed within 0.13 meV per atom in nine of ten, but about one magnetic run in fifty ended in another state."}, "notes": ["The moments are spins alone, and a site's is that within a sphere whose radius is about 0.4 of its atom's shortest bond.", "A label such as Cr1 counts that element's sites, in the structure's order."], "caution": "Some of these results are doubtful; see the notes after them.", "values": {"magnetic_order": "antiferromagnetic", "kind_of_order_is_decided_in_this_method": true, "net_moment_μB_per_formula_unit": 0.0, "site_moments_μB": {"Cr1": [2.62, -2.62], "Cr2": [3.19, -3.19], "Ti": [0.55, -0.55], "S2": [0.04, -0.04], "S4": [0.03, -0.03]}, "list_of_orders": [{"order": "the ground state's order (spins opposed in all of the Cr1–Cr2 pairs at 3.04 Å, none at 4.35 Å, none at 4.41 Å and all at 4.60 Å)", "energy_meV_per_magnetic_atom": -20}, {"order": "spins opposed in none of the Cr1–Cr2 pairs at 3.04 Å, none at 4.35 Å, all at 4.41 Å and none at 4.60 Å (0.4 μB on Ti)", "energy_meV_per_magnetic_atom": -9.8}, {"order": "spins opposed in all of the Cr1–Cr2 pairs at 3.04 Å, none at 4.35 Å, all at 4.41 Å and all at 4.60 Å (0.4 μB on Ti)", "energy_meV_per_magnetic_atom": -7.4}, {"order": "spins opposed in all of the Cr1–Cr2 pairs at 3.04 Å, all at 4.35 Å, all at 4.41 Å and all at 4.60 Å", "energy_meV_per_magnetic_atom": -2.6}, {"order": "parallel spins on Cr1 and Cr2 with Ti opposed (0.4 μB on Ti)", "energy_meV_per_magnetic_atom": 0}]}, "structure": {"cell": {"a": 12.851, "b": 3.465, "c": 5.984, "beta": 116.51}, "sites": [["Cr", "2a", 0, 0, 0], ["Cr", "2a", 0.26, 0, 0.2762], ["Ti", "2a", 0.5201, 0, 0.5558], ["S", "2a", 0.1367, 0, 0.8288], ["S", "2a", 0.3824, 0, 0.7342], ["S", "2a", 0.6244, 0, 0.2954], ["S", "2a", 0.892, 0, 0.2481]], "relaxed_in": "r²SCAN", "starting_structure": "a calculated one from the Materials Project"}, "ground_state": {"method": "r²SCAN", "program": "dft", "energy_above_hull_meV_per_atom": 21}, "notes_on_the_results": {"notes": ["By their coarse meshes of k-points, the list's energies can be several meV off.", "Another structure of this formula, one from the Materials Project in space group C2/m, lies 10 meV per atom below the crystal.", "Spins are opposed in all of the Cr1–Cr2 pairs at 2.99 Å and in all of the Cr2–Ti pairs at 3.00 Å. The spins form alternating (101) layers, 2.1 Å apart.", "This is the lowest state found from 13 collinear starts. The list's distances and energies, per Cr or Ti atom, are from rougher runs with fewer k-points, on the structure relaxed from parallel spins. With the two compared states relaxed and with the full k-points, this state lies 34 meV per Cr or Ti atom below the state whose large Cr spins are parallel. The list leaves out further states, from +2.9 up.", "Calculated moments can open a gap as narrow as this crystal's in one that is really a metal, as r²SCAN's do in TaSe₂, though a real gap may also be wider."]}}